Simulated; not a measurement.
{"formula": "Cd7ZnTe8", "space_group": "F-43m", "property": "point defect", "of": {"defect": "Sm on Cd's site", "site": ["Cd", "24g", 0.0015, 0.25, 0.25]}, "method": {"name": "HSE06 supercell at one k-point, with the atoms held where r²SCAN+rVV10 left them after a search in PBEsol, and corrected for its size, with the 4f electrons of Sm held in the core, as many as Sm³⁺ has", "program": "VASP 6.6.1, with our DFT code for the band gap and the permittivities, and pydefect 0.10.1 for the correction", "known_error": "This sort of defect wasn't checked systematically, but donors' levels deeper than 0.1 eV were 0.3 eV from measured ones on average, and anion vacancies' 0.5 eV; any level at which the 4f shell of Sm gains or loses an electron is missing, and so is any charge that needs one."}, "notes": ["Charges from +1 to −1 were calculated, in a supercell of 64 atoms whose images lie 12.9 Å apart. There, at one mean-value k-point, away from Γ, VASP relaxed nine defect structures with PBEsol, and then, with r²SCAN+rVV10, the best at each charge that the defect held. A relaxation stops, often at its first step in the second functional, once it is predicted to gain under 4 meV more in the first or 8 meV in the second, and that gain is counted. One that runs out of steps may have up to 50 meV left. The size correction (after Kumagai and Oba) uses a static permittivity of 10.5. Of two sites it is on the one that is lowest at a charge of +1, by 0.01 eV in PBEsol. Its other charges were started only there, and on another site its levels may differ.", "The 4f electrons of Sm are held in the core, so any band edge, level or trapping that they would bring is left out.", "A DX centre isn't ruled out, since the search has missed that deep state of charge −1 in other such donors. Only the nearest neighbours are listed, so longer bonds may be left out.", "A shallow level's depth isn't the hybrid's own, since the model takes its mass and permittivity from the study in r²SCAN.", "The remaining notes are on the crystal's structure and ground state.", "Without spin–orbit coupling, a narrow gap in r²SCAN+rVV10 of a compound of Sb, Te, Hg or Tl can be too wide as well as too narrow.", "With spin–orbit coupling a gap in r²SCAN+rVV10 is usually too narrow, so it needn't be nearer the real one than the gap without."], "caution": "Some of these results are doubtful; see the notes after them.", "structure": {"cell": {"a": 12.924}, "sites": [["Cd", "4a", 0, 0, 0], ["Cd", "24g", 0.0015, 0.25, 0.25], ["Zn", "4b", 0.5, 0.5, 0.5], ["Te", "16e", 0.3804, 0.3804, 0.3804], ["Te", "16e", 0.8749, 0.8749, 0.8749]], "relaxed_in": "r²SCAN+rVV10", "starting_structure": "an ordered model of a disordered alloy, made by putting other elements into a structure from the Materials Project or the Crystallography Open Database and relaxing it with the learned potential PET-OMat"}, "values": {"host_band_gap_eV": 1.61, "stable_charges": [1, 0], "transition_levels": [{"charges": "+1/0", "above_valence_band_eV": 1.59, "below_conduction_band_eV": 0.01, "kind": "shallow donor"}]}, "ground_state": {"method": "r²SCAN+rVV10", "program": "our DFT code", "energy_above_hull_meV_per_atom": 7, "magnetic_order": "none"}, "notes_on_the_results": {"notes": ["VASP then ran HSE06 on two of the defect's structures and on the perfect cell, with the atoms held. Those are the states that were stable in r²SCAN or might become so, and the hybrid hasn't tested any other charge. The valence-band top is the perfect cell's highest level, moved by r²SCAN's step from its k-point to the true top, and the gap of 1.6 eV is HSE06's by our DFT code. These values leave out spin–orbit coupling, which narrows the ground state's gap by 0.26 eV.", "As the Fermi level rises through the gap, the defect's charge goes from +1 to 0. (+1/0) is shallow: no deeper state of its electron was found, and a hydrogen-like model with a calculated band mass of 0.11 free-electron masses binds it by roughly 0.014 eV. No negative state was found to be stable in the gap.", "Counting from the valence-band top, the study from r²SCAN+rVV10's energies, in the same gap, has (+1/0) shallow, about 0.014 eV from the conduction-band bottom by a hydrogen-like model.", "At a charge of +1, it has 4 Te at 2.96 to 3.00 Å, where Cd had 4 Te at 2.82 Å.", "In HSE06 some of the charge is in a band at a charge of 0, so that state is left out.", "These further numbers aren't settled. A state at a charge of 0 isn't counted, since some of the charge is in a band. If it is counted, then by HSE06's own states, at +1 and 0, (+1/0) lies 0.48 eV inside the conduction band. The energy of so spread an electron depends on the cell. At its one k-point, the perfect crystal's lowest empty level lies 0.71 eV above the conduction-band bottom, and the electron gains up to 0.06 eV by exchange with itself.", "The remaining notes are on the crystal's structure and ground state.", "The ground state's band edges weren't searched for again with spin–orbit coupling, so its gap with that may be too wide."]}, "run_times": {"this_property": ["Our DFT code, r²SCAN single point, 2 runs (16 atoms): 9 s (16 k-points) and 15 s (4×4×4 k-mesh) on 4 vCPUs (AMD EPYC).", "Our DFT code, r²SCAN single point with band energies, 3 runs (16 atoms): from 8 s (16 k-points, bands at 2 k-points) to 26 s (16 k-points, bands at 22 k-points) on 4 vCPUs (AMD EPYC), summing to 53 s.", "Our DFT code, HSE06 single point (16 atoms, 3×3×3 k-mesh): 67 s on 16 vCPUs (AMD EPYC).", "Our DFT code, r²SCAN DFPT Γ-point phonons, permittivity and Born charges with their ground state (16 atoms, 4×4×4 k-mesh, 4×4×4 k-mesh for the density and further k-points of its own for the field's response): 3.0 min on 16 vCPUs (AMD EPYC).", "pydefect, finite-size charge corrections, 9 runs: 2 to 3 s each on 4 vCPUs, summing to 19 s.", "Its runs, timed or not, include those on the perfect crystal, and the semilocal search for the defect's structures."]}}